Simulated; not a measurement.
{"compound": "La(C2H12B2N)3(thf)", "formula": "C10H44B6LaN3O", "g_per_mol": 426.2, "ligands_with_charges_guessed_from_their_bond_lengths": {"C2H12B2N": "[BH3-][N+]([BH3-])(C)C, bound by 2 B and 4 H in the start", "thf": "C1CCOC1, bound by 1 O in the start"}, "crystal": "This packing is hypothetical. The start is the measured structure of Nd(C2H12B2N)3(thf) (at 193 K, Scott R. Daly et al., 2012, doi:10.1021/ic201852j; COD 4329579), with its Nd replaced by La. A real crystal of the compound, if there is one, may pack or join in another way, which would probably make it less volatile. Some of its sites were disordered, and only one of each was kept. As it's used here, it's in Pca2_1 and is made of molecules, with 8 C10H44B6LaN3O in a primitive cell.", "method": "Plane-wave PAW DFT in VASP 6.6.1, at 520 eV, without spin–orbit coupling. rev-vdW-DF2 relaxed the crystal, with its cell and in its starting symmetry unless a mode at Γ proved clearly unstable, and the free molecule. r²SCAN-D4, r²SCAN+rVV10 and, in all but the dearest crystals, PBE0-D4 are single points on those structures. The compound is taken to stay this crystal and to evaporate whole: melting, other crystal forms, the loss of a ligand and decomposition weren't calculated, so a value doesn't show that it can be sublimed. Each molecule is in a cube that keeps it over 9 Å from its images, with a dipole correction. The crystal's k-mesh is 2×1×1 for its energies, in a primitive cell of 10.4×20.4×21.4 Å, and repeats over at least 10.5 Å for its relaxation. PBE0's exact exchange is cut off at 7 Å in both phases. No larger or smaller molecule was tried in the vapour. Its vibrations weren't calculated, so it has no vapour pressure, and the crystal's stability is untested.", "known_errors": ["In a check against measurements, rev-vdW-DF2 met our marks for enthalpies and temperatures, but missed our mark for changes between like compounds. They're mostly halides, carbonyls, cyclopentadienyls and β-diketonates, with no amide or alkoxide. Some vibrations, single points and gases' shapes were redone after its first scores.", "On 69 measured crystals the enthalpy's mean error was 13% in rev-vdW-DF2, 13% in r²SCAN-D4, 19% in r²SCAN+rVV10 and 11% in PBE0-D4, with biases of +8%, +3%, +17% and +3%. Part of that is the measurements', as two of one compound differ by 13% on average, in the 39 that have several. In rev-vdW-DF2 the change between 92 like pairs was off by 14 kJ/mol (81% of its mean size), with the right sign in 40 of the 53 changes of 10 kJ/mol or more.", "On 29, the kelvins at which a measured pressure is reached were off by 8%, 12%, 8% and 12%, in that order of methods, and the pressures by a mean 1.0, 1.6, 1.0 and 1.7 powers of ten. For the 16 metal-organics, hypothetical packings included, log10 of the calculated pressure over the measured one averaged +1.2, +1.9, +0.1 and +2.4, and 9 M(acac)3's entropies of sublimation were 12 to 20% too high, which r²SCAN+rVV10's high enthalpies offset.", "Hypothetical packings were off by 24% in 25 enthalpies and 15% in 6 temperatures, in rev-vdW-DF2. The worst temperature, ZrBr4's, was off by -44%.", "A second DFT program, our DFT code, repeated 44 early crystals' static energies on the same structures. It differed by a mean 1.5% in r²SCAN+rVV10, but was always lower in rev-vdW-DF2: by 4 to 7% for compounds with carbon, and by up to 18% for halides.", "In small crystals, 680 eV (six tested) or finer grids (five) moved the static energies by 0.6% at most. Another 3 Å on the least vacuum and the mesh's least repeat (eleven) moved them by up to 0.3%, or 2% in SbI3. A larger cell for the vibrations moved six crystals' entropies by up to 1.6%, and their lowest optical modes by up to 7%, but in 39 whose first cell had forces of over 0.04 eV/Å it moved the entropy by up to 6%, and in 17 of those a low mode by 10 to 58%. ", "For a random 30 early molecules of over 35 atoms, a longer search of the gas's shapes, from another seed, gained at most 0.6 kJ/mol (0.3% of the static energy). "], "spin": {"net_unpaired_electrons": "0", "about": "No other spin of the crystal's own molecule was calculated."}, "sublimation": [{"change": "La(C2H12B2N)3(thf), crystal → La(C2H12B2N)3(thf), gas", "static_energy_kJ_per_mol": {"rev-vdW-DF2": 143.5, "r²SCAN-D4": 117.7, "r²SCAN+rVV10": 135.5, "PBE0-D4": 118.7, "range": "25.8 kJ/mol, 20% of their mean size"}, "enthalpy_at_298_K_kJ_per_mol_guessed_as_2RT_less": {"rev-vdW-DF2": 138.6, "r²SCAN-D4": 112.8, "r²SCAN+rVV10": 130.5, "PBE0-D4": 113.8, "range": "25.8 kJ/mol, 21% of their mean size"}}], "parts_of_the_first_static_energy_kJ_per_mol": {"parting_the_rigid_molecules_in_rev-vdW-DF2": 152.1, "their_relaxing_in_the_gas_in_rev-vdW-DF2": -8.6, "the_D4_term_of_r²SCAN-D4": 80.9, "the_D4_term_of_PBE0-D4": 126.5}, "in_rev-vdW-DF2": {"mean_bonds_Å": {"relaxed_crystal": {"La–O": 2.547, "La–B": 2.92}, "gas": {"La–O": 2.582, "La–B": 2.912}}, "crystal": {"density_g_per_cm3": 1.246, "short_contacts_between_molecules_Å": {"H···H": 1.95, "C···H": 2.7, "B···H": 2.91}, "space_group": "Pca2_1", "hall_symbol": "P 2c -2ac", "cell_Å_and_degrees": [21.428, 10.417, 20.355, 90.0, 90.0, 90.0], "fractional_sites": "La 0.9988 0.6138 0.0014; La 0.2707 0.9735 0.8020; O 0.0457 0.8204 0.9571; O 0.3050 0.8683 0.9095; N 0.8791 0.7389 0.1012; N 0.1254 0.4816 0.0918; N 0.9482 0.4480 0.8607; N 0.1607 0.7466 0.7440; N 0.4089 0.0078 0.7146; N 0.2169 0.2677 0.8691; C 0.0142 0.8984 0.9063; C 0.0853 0.9056 0.9973; C 0.0470 0.0276 0.9084; C 0.0639 0.0406 0.9811; C 0.8188 0.8051 0.0883; C 0.8878 0.7283 0.1736; C 0.1609 0.5380 0.1476; C 0.1518 0.3526 0.0775; C 0.9848 0.3935 0.8051; C 0.8808 0.4211 0.8492; C 0.3581 0.9107 0.9502; C 0.2594 0.8028 0.9520; C 0.3486 0.8466 0.0166; C 0.2771 0.8409 0.0214; C 0.1076 0.6956 0.7830; C 0.1598 0.6842 0.6784; C 0.4485 0.9093 0.6826; C 0.4400 0.1345 0.7063; C 0.2541 0.3706 0.9014; C 0.1504 0.3081 0.8671; B 0.9343 0.8197 0.0705; B 0.8784 0.5998 0.0691; B 0.1323 0.5713 0.0293; B 0.0537 0.4695 0.1103; B 0.9693 0.3834 0.9276; B 0.9595 0.5981 0.8642; B 0.1544 0.8976 0.7365; B 0.2238 0.7127 0.7808; B 0.3418 0.0100 0.6810; B 0.4040 0.9740 0.7899; B 0.2421 0.2462 0.7967; B 0.2251 0.1389 0.9093; H 0.9645 0.9058 0.9197; H 0.0182 0.8469 0.8595; H 0.0799 0.8776 0.0488; H 0.1342 0.8895 0.9826; H 0.0172 0.1058 0.8906; H 0.0896 0.0247 0.8780; H 0.1011 0.1110 0.9902; H 0.0225 0.0672 0.0104; H 0.7805 0.7506 0.1113; H 0.8109 0.8106 0.0350; H 0.8201 0.9026 0.1093; H 0.8887 0.8250 0.1956; H 0.9322 0.6789 0.1834; H 0.8490 0.6732 0.1950; H 0.1561 0.4762 0.1913; H 0.1425 0.6342 0.1586; H 0.2105 0.5461 0.1344; H 0.2007 0.3626 0.0618; H 0.1247 0.3080 0.0377; H 0.1494 0.2914 0.1215; H 0.9775 0.2889 0.8027; H 0.0345 0.4135 0.8134; H 0.9701 0.4388 0.7587; H 0.8647 0.4714 0.8047; H 0.8542 0.4558 0.8917; H 0.8735 0.3172 0.8437; H 0.9342 0.9307 0.0891; H 0.8322 0.5394 0.0850; H 0.1868 0.5876 0.0147; H 0.0456 0.4069 0.1600; H 0.9646 0.2675 0.9256; H 0.9474 0.6503 0.8125; H 0.9300 0.8136 0.0099; H 0.9839 0.7688 0.0884; H 0.8800 0.6122 0.0086; H 0.9258 0.5420 0.0880; H 0.1071 0.6745 0.0430; H 0.1046 0.5207 0.9824; H 0.0264 0.4171 0.0634; H 0.0329 0.5797 0.1181; H 0.0243 0.4133 0.9382; H 0.9354 0.4256 0.9720; H 0.0152 0.6151 0.8789; H 0.9259 0.6436 0.9082; H 0.4010 0.8813 0.9247; H 0.3560 0.0163 0.9538; H 0.2638 0.6985 0.9437; H 0.2125 0.8336 0.9369; H 0.3706 0.9018 0.0564; H 0.3685 0.7490 0.0163; H 0.2575 0.9358 0.0339; H 0.2598 0.7705 0.0572; H 0.0631 0.7183 0.7586; H 0.1084 0.7384 0.8323; H 0.1123 0.5906 0.7876; H 0.1647 0.5797 0.6841; H 0.1991 0.7209 0.6493; H 0.1156 0.7058 0.6530; H 0.4566 0.9362 0.6312; H 0.4252 0.8153 0.6849; H 0.4940 0.9037 0.7078; H 0.4868 0.1313 0.7286; H 0.4121 0.2091 0.7306; H 0.4444 0.1569 0.6536; H 0.2496 0.4601 0.8730; H 0.3033 0.3407 0.9029; H 0.2371 0.3861 0.9519; H 0.1323 0.3210 0.9173; H 0.1229 0.2341 0.8417; H 0.1466 0.3996 0.8403; H 0.1065 0.9277 0.7084; H 0.2300 0.5975 0.7877; H 0.3454 0.0291 0.6221; H 0.4554 0.9611 0.8136; H 0.2395 0.3438 0.7640; H 0.2091 0.1501 0.9665; H 0.1550 0.9451 0.7926; H 0.2003 0.9377 0.7052; H 0.2211 0.7659 0.8348; H 0.2683 0.7562 0.7489; H 0.3166 0.9052 0.6918; H 0.3110 0.0975 0.7066; H 0.3746 0.8719 0.7950; H 0.3757 0.0613 0.8189; H 0.2093 0.1615 0.7707; H 0.2967 0.2085 0.8009; H 0.1932 0.0536 0.8828; H 0.2809 0.1101 0.9059"}, "gas": {"La(C2H12B2N)3(thf)": {"search": "The learned potential OrbMol-v2 relaxed 24 shaken starts, with any groups turned, and no other isomer tried. DFT relaxed the shape that it has in the crystal's start, and the potential's lowest. They ended within 0.3 kJ/mol.", "ligand_atoms_at_bonding_distance": "La has 6 B and 12 H and 1 O", "dipole_D": 4.5, "structure_Å": "La -0.182 -0.064 0.228; O 1.729 0.926 -1.199; N 1.545 -2.123 2.490; N -1.965 -1.710 -2.338; N -1.647 2.811 1.600; C 1.488 1.992 -2.183; C 2.912 0.155 -1.601; C 2.392 1.659 -3.360; C 3.590 0.999 -2.669; C 2.431 -1.728 3.615; C 1.456 -3.606 2.444; C -1.565 -2.893 -3.142; C -3.324 -1.280 -2.757; C -2.344 3.927 0.911; C -1.653 3.070 3.063; B 2.151 -1.576 1.134; B 0.098 -1.506 2.723; B -0.926 -0.540 -2.575; B -1.979 -2.106 -0.797; B -2.409 1.451 1.291; B -0.154 2.724 1.072; H 1.751 2.949 -1.704; H 0.419 1.990 -2.434; H 3.513 -0.020 -0.701; H 2.568 -0.814 -2.004; H 2.660 2.554 -3.939; H 1.892 0.943 -4.032; H 4.203 0.389 -3.347; H 4.238 1.761 -2.205; H 2.010 -2.096 4.563; H 2.494 -0.632 3.649; H 3.437 -2.145 3.460; H 2.457 -4.034 2.281; H 0.796 -3.897 1.617; H 1.036 -3.980 3.390; H -0.562 -3.212 -2.829; H -1.544 -2.627 -4.210; H -2.276 -3.715 -2.971; H -3.621 -0.409 -2.160; H -4.040 -2.097 -2.584; H -3.315 -1.007 -3.823; H -3.385 3.987 1.264; H -2.341 3.735 -0.170; H -1.820 4.874 1.113; H -1.123 4.011 3.276; H -1.144 2.242 3.572; H -2.691 3.133 3.423; H 3.283 -1.981 0.949; H -0.369 -1.858 3.787; H -0.843 -0.232 -3.751; H -2.721 -3.043 -0.585; H -3.576 1.508 1.621; H 0.441 3.774 1.217; H 2.139 -0.338 1.194; H 1.425 -1.953 0.199; H 0.212 -0.274 2.688; H -0.635 -1.889 1.801; H 0.168 -0.929 -2.152; H -1.305 0.447 -1.922; H -2.362 -1.119 -0.152; H -0.817 -2.391 -0.477; H -2.315 1.238 0.073; H -1.845 0.543 1.919; H -0.215 2.425 -0.127; H 0.430 1.826 1.697"}}}, "run_times": ["r²SCAN single point on a molecule, to choose its spin, in VASP (65 atoms): 99 s on 16 vCPUs (Intel Xeon).", "rev-vdW-DF2 relaxation of a crystal and its cell in VASP, 2 runs (520 atoms): 9,207 to 11,525 s each on 32 vCPUs (AMD EPYC).", "single points on a crystal, up to r²SCAN+rVV10, in VASP (520 atoms): 4,332 s on 32 vCPUs (AMD EPYC).", "single points on a crystal, up to PBE0, in VASP (520 atoms): 19,129 s on 32 vCPUs (AMD EPYC).", "rev-vdW-DF2 single point on a molecule in its crystal's shape, in VASP, 2 runs (65 atoms): 139 to 254 s each on 16 vCPUs (AMD EPYC, Intel Xeon).", "a search of a molecule's shapes, with the learned potential OrbMol-v2 (65 atoms): 150 s on 8 vCPUs (AMD EPYC).", "rev-vdW-DF2 relaxation of a molecule in VASP, 2 runs (65 atoms): 556 to 1,018 s each on 16 vCPUs (AMD EPYC, Intel Xeon).", "single points on a molecule, up to r²SCAN+rVV10, in VASP (65 atoms): 869 s on 16 vCPUs (AMD EPYC).", "single points on a molecule, up to PBE0, in VASP (65 atoms): 652 s on 16 vCPUs (Intel Xeon)."]}